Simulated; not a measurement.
{"formula": "Ba2CuAg", "space_group": "Amm2", "property": "orbital make-up of the electronic states", "method": {"name": "r²SCAN, with Löwdin's projections of the states", "program": "our DFT code", "known_error": "In our tests on 61 crystals, our DFT code and VASP agreed within 0.05 eV on a centre and 1 point on a share nine times in ten, but another choice of orbitals often changes a share by 10 to 60% of itself, and typically moves a centre by 0.1 eV, or by 0.3 for an early metal's d and 0.7 for a metal's p."}, "notes": ["Our DFT code projects the states on free atoms' orbitals, made orthogonal by Löwdin's method, and our own script averages over energy, so counts and shares are approximate.", "A shell's centre is the mean energy of the middle 80% of its filled states, over all its element's atoms, and its marks are the means around their 10% and 90% points. Its count includes its share of the bonds, so a formally empty shell has one too.", "Energies are from the Fermi level, and states are counted down to −12 eV, or −17 for Ba 5p. A shell may have gaps between its marks, so its centre is a mean and needn't be a level. Weight in a distant band can pull a mark far out, and the centre too.", "Densities of states are of both spins, and are converged to about 5%, except beside narrow peaks and in dips. Those at the Fermi level are averaged over about 0.1 eV, so beside a steep edge they take in its tail.", "The rest of the states lies in shells that aren't named, such as most elements' outer s, or in no orbital, as between the atoms. Most metals' empty p shells aren't projected on, so their neighbours' counts and shares take in part of that weight.", "The empty d shell of Ba is projected on for the shares, and not for the counts.", "The d shell of Ba is wide enough to take in part of the neighbours' states, so its weight at the Fermi level can be too high.", "These states are calculated without spin–orbit coupling, which would split Ba 5p."], "values": {"filled_shells": {"Ba 5p": {"electrons_per_atom": 6.0, "centre_eV": -14.42, "lower_mark_eV": -14.7, "upper_mark_eV": -14.2}, "Cu 3d": {"electrons_per_atom": 9.9, "centre_eV": -2.68, "lower_mark_eV": -2.9, "upper_mark_eV": -2.5}, "Ag 4d": {"electrons_per_atom": 9.9, "centre_eV": -5.1, "lower_mark_eV": -5.3, "upper_mark_eV": -4.9}}, "states_at_the_fermi_level_per_eV_per_atom": 0.75, "mean_states_per_eV_per_atom_in_ranges_from_the_fermi_level": {"−1.5 to 0 eV": 0.39, "−0.3 to 0 eV": 0.69, "0 to 0.3 eV": 0.78, "0 to 1.5 eV": 1.26}, "shares_at_the_fermi_level_percent": {"Ba 5d": 65, "Cu 3d": 2, "Ag 4d": 1, "the rest": 32}, "states_at_the_fermi_level_per_eV_per_atom_of_its_element": {"Ba 5d": 0.98, "Cu 3d": 0.053, "Ag 4d": 0.031}}, "structure": {"cell": {"a": 4.741, "b": 4.653, "c": 12.568}, "sites": [["Ba", "2a", 0, 0, 0], ["Ba", "2b", 0.5, 0, 0.2743], ["Cu", "2a", 0, 0, 0.692], ["Ag", "2b", 0.5, 0, 0.5799]], "relaxed_in": "r²SCAN", "starting_structure": "a calculated one from the Alexandria database"}, "ground_state": {"method": "r²SCAN", "program": "our DFT code", "energy_above_hull_meV_per_atom": 48, "magnetic_order": "none"}, "notes_on_the_results": {"notes": ["Within 1.5 eV of the Fermi level the density of states, per eV and atom and averaged over about 0.1 eV, is highest (1.99) at +1.10 eV. It stays above half of that from +0.63 to +1.43 eV. Within 1.5 eV of the Fermi level it is lowest (0.053) at −1.20 eV.", "The remaining notes are on the crystal's structure and ground state.", "Another structure of this formula, one from OQMD in space group Pmc2_1, lies 6 meV per atom below the crystal."]}, "run_times": {"this_property": ["Our DFT code, r²SCAN single point with density of states, 2 runs (4 atoms, 8×8×8 k-mesh, 3,150-point k-mesh for the density of states): 19 to 43 s each on 16 vCPUs.", "Of these, the runs added for the analysis of the shells (methods run: r²SCAN) used 11 vCPU-minutes.", "Of these, the runs added for the analysis of the Fermi level (methods run: r²SCAN) used 5.1 vCPU-minutes.", "A calculation may also rest on runs that weren't added for it."]}}